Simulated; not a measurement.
{"defect": "a dangling bond on Si, backed by three Si", "passivant": "Sb in place of the Si", "place": "0.7 Å into the Si from interface 2, the lower (001) face of Si under HfO₂", "stack": "HfO₂ on Si(001)", "series": ["one dangling bond's passivants (at H124, a dangling bond on Si, backed by three Si) in a stack of HfO₂ on Si(001), by the passivant", "Sb in place of the Si on the dangling bonds in a stack of HfO₂ on Si(001)"], "model": "The clean cell has 237 atoms and is 10.9 × 10.9 Å in the plane. It repeats 17 Å of Si and 14 Å of amorphous HfO₂, with no vacuum. The cell is a periodic stack of 17 Å of Si(001), at its own r²SCAN lattice in the plane, and 14 Å of amorphous HfO₂, of about 10.0 g/cm³. The channel's two faces have 24 Si–O and 4 Si–H bonds, and 2 Si–Si between their own atoms. The film has just enough oxygen to close every shell. The learned potentials NEP89 and PET-MAD melted the film and cooled it over about 160 ps, with restraints that kept the faces' chosen bonds, the layers and a small dipole, and kept it from crystallising. It was chosen from several such quenches for a clean gap and a weak field in the channel, in r²SCAN. r²SCAN made and undid 24 defects in it, to let it settle, and relaxed its atoms and its period. A real interface has many local structures, and this is only one model.", "method": "Plane-wave PAW DFT in our DFT code, with waves that fade out about a cutoff of 510 eV and end at 561, the one k-point (¼, ¼, ¼) and 0.01 eV of Gaussian smearing. The meta-GGA r²SCAN and the screened hybrid HSE06 each relaxed all the atoms, at a fixed lattice. The learned potential PET-MAD, which knows no charge, relaxed 9 starts of the bare defect and 14 with the passivant, and proposed their forms. Rough neutral single points, and then the relaxed states' orbitals, suggested which charges could be stable with the Fermi level between about -1.6 and 2.7 eV on HSE06's scale below. No charge past ±4 was tried, nor past ±2 in a cell that differs from the clean one only by an O atom or an added H. r²SCAN relaxed the likeliest forms, and any that were built by rule, with the charge +1, 0 or −1 when bare and 0, −1 or −2 with the passivant. HSE06 relaxed the lowest of them, and further starts. Each charge's lowest state was then solved again with a free spin and a search for lower electronic states. A charge counts only if it stays at the defect, and its periodic images are removed by this study's own solution of Komsa and Pasquarello's model for layered dielectrics. The single points are only of the charges that HSE06 holds. So small a cell can't show a shallow level. A layer's band edges are calculated apart, in the same functional on a k-mesh, and lined up by the potential at its inner atoms. They are the bulk material's, and lack a thin layer's confinement, though a monolayer's are those of the lone sheet. A crystal's have r²SCAN's shift from spin–orbit coupling, which nothing else has, and a glass's lie in the tails of its bands. No energy has vibrations or temperature.", "known_errors": "Against 10 measured activation energies of H₂'s reaction with dangling bonds and of the H's loss, with zero-point terms, HSE06 was 0.35 eV off on average (16% of their size). That missed our marks, but beat predicting no change between like cases. The others' mean misses were: HISS 0.36 eV (17%), r²SCAN 0.39 eV (18%). At the Si and Ge of a channel, its barriers counted from H₂ in the gas were on average 0.33 eV too low (21%), and its energies to free an H atom 0.48 eV too high (18%). Some of the measured barriers count from H₂ dissolved in the oxide, which could move that first error by 0.1 eV (6%) either way. Those are all in Si, SiGe, SiC or SiO₂, and no other material's, passivant's or step's energy was checked. r²SCAN's anharmonic X–H stretches were on average 2.6% from 12 measured ones, some of them on free surfaces. That failed our check, as it did no better between like cases than predicting no change. Against 10 measured levels of dangling bonds at Si and SiC under SiO₂, HSE06 was 0.58 eV off on average (28% of the gap). That failed our check, as it did no better between like cases than predicting no change. On Si its +1/0 levels were on average 0.31 eV too low (28%), and its 0/−1 levels 0.13 eV too high (12%). On SiC those of a C adatom over a second-layer C, which may not be the measured centre, were 2.01 eV too high (62%). Against 46 measured levels of main-group defects in bulk crystals, placed in the middle of such stacks' channels, HSE06 gave a value for 43, and was 0.13 eV off on average (7% of the gap). That missed our marks, but beat predicting no change between like cases. Against 24 measured levels of transition metals placed likewise, HSE06 was 0.18 eV off on average (13% of the gap). That passed our check. Against 9 measured levels in insulators, which are less surely assigned, HSE06 gave a value for 7, and was 0.54 eV off on average (8% of the insulator's calculated gap), mostly too low. That missed our marks, but beat predicting no change between like cases. Against 36 measured valence offsets at insulators, HSE06 was 0.73 eV off on average (36% of their size), mostly too low. That missed our marks, but beat predicting no change between like cases. HSE06's isotropic hyperfine couplings were a median of 22% from 9 measured ones. That missed our marks, but beat predicting no change between like cases. This stack's HSE06 barrier for holes from Si into amorphous HfO₂, as a mean over its interfaces, is 0.20 eV (8%) under the median of 6 laboratories' measurements, which span 0.6 eV. This stack's HSE06 barrier for electrons from the valence edge of Si into amorphous HfO₂, as a mean over its interfaces, is 0.07 eV (2%) under one laboratory's measurement. A 4×4 k-mesh moved r²SCAN's formation energies of seven defects by up to 0.03 eV (about 1%) in a stack on Si that is 12 Å wide, and a Si vacancy's by 0.18 eV (about 5%) in one of 11 Å. The search for forms had one round unless the method says two, and it can miss a lower one, above all in a glass. After one round, a harder search put some charge over 0.1 eV lower in r²SCAN in 18 of 70 random defects, by 0.55 eV on average (19% of those formation energies) and up to 1.3. After two, a third round did so in 8 of 50 others, by 0.47 eV on average (23% of those formation energies) and up to 1.0. A state with fewer than two unpaired electrons had our DFT code's light search for lower electronic states, and its standard one lowered none of 180 such states. In 139 defects, VASP's r²SCAN levels on the same structures differed by 0.02 eV on average (0.8% of the first layer's HSE06 gap). In 73 cases drawn at random, a wider search from another seed found a passivated form over 0.1 eV lower in r²SCAN for 21, by up to 3.44 eV (74% of its binding energy). In 69 cases, VASP's r²SCAN binding energy on the same structures differed by 0.03 eV on average (0.5%).", "notes": ["Bare: At a level outside the gap of Si, one of the two charges would in time give its carrier to those bands. It stays at the defect here, since this thin cell's gap is wider or its own atoms hold it.", "With the passivant: Other charges were tried only in r²SCAN, which gave none that HSE06 took up. This cell can't show a shallow level."], "conventions": "Edges, levels and orbitals count from each functional's own valence edge of Si, where that layer comes nearest to the bare defect. A built-in field makes that edge vary with depth, which moves any energy that changes the charge. A binding energy is what it takes to remove the passivant, and a reaction energy is negative where passivation gives energy off. A solid element has its r²SCAN structure, a dense k-mesh, and no spin unless it's Cr, Mn, Fe, Co or Ni. An energy at an edge or at mid-gap has the Fermi level there in Si, and each defect in its lowest held charge. Atoms keep their numbers in the clean stack, added ones follow those, and z runs across the layers. Each near atom is at its periodic image nearest the defect, so a bond may cross the cell's edge. An IAO charge is an atom's charge in our DFT code's intrinsic atomic orbitals.", "band_edges_eV": {"HSE06": {"Si": {"valence": 0.0, "conduction": 1.13}, "amorphous HfO₂": {"valence": -2.86, "conduction": 2.69}}, "HISS": {"Si": {"valence": 0.0, "conduction": 1.41}, "amorphous HfO₂": {"valence": -3.22, "conduction": 3.13}}, "TASK": {"Si": {"valence": 0.0, "conduction": 1.0}, "amorphous HfO₂": {"valence": -2.6, "conduction": 2.71}}, "r²SCAN": {"Si": {"valence": 0.0, "conduction": 0.76}, "amorphous HfO₂": {"valence": -2.33, "conduction": 2.11}}, "G₀W₀ from HSE06, in the bulk crystal, on HSE06's scale, with no like correction to the defect's levels": {"known_error": "G₀W₀'s edges aren't shown to be better than the hybrids'. It has no vertex terms or vibrations, its gap of Si is 1.41 eV, or 26% over the 1.12 measured at room temperature, and a start from r²SCAN made seven crystals' gaps 6 to 15% narrower.", "Si": {"valence": -0.55, "conduction": 0.86}}}, "reaction_energy_at_mid-gap_eV": {"exchanging atoms with rhombohedral Sb and Si": {"HSE06": -0.82, "HISS": -1.06, "r²SCAN": -0.78}}, "effect on the gap of Si": {"bare, it has a deep level in the gap; with the passivant, it is neutral across the gap": ["HSE06", "HISS"], "bare, it has the charge −1 across the gap, as a fixed charge or an ionised acceptor; with the passivant, it is neutral across the gap": ["r²SCAN"]}, "lowest_held_charges_as_the_Fermi_level_rises_through_that_gap": {"bare": {"HSE06": ["0", "−1"], "HISS": ["+1", "0", "−1"], "TASK": ["−1"], "r²SCAN": ["−1"]}, "passivated": {"HSE06": ["0"], "HISS": ["0"], "r²SCAN": ["0"]}}, "charge_transition_levels_eV": {"bare": {"+1/0": {"HSE06": -0.11, "HISS": 0.03, "TASK": -0.63, "r²SCAN": -0.42}, "0/−1": {"HSE06": 0.05, "HISS": 0.3, "TASK": -0.27, "r²SCAN": -0.15}}, "passivated": "No deep level was found."}, "agreement_of_the_functionals": {"all_give_the_reaction_with_the_elements_one_sign": true, "all_give_one_effect_on_the_gap": false}, "bare_at_mid-gap_in_HSE06": [{"charge": "−1", "net_spin_moment_mu_B": 0, "atoms": [{"atom": "Si6", "bonds_angstrom": {"Si13": 2.354, "Si7": 2.422, "Si14": 2.428, "Hf169": 3.15}, "bond_angles_degrees": [94.8, 96.6, 100.1, 100.3, 104.0, 154.0], "iao_charge": -0.39, "iao_charge_in_the_clean_stack": 0.05}], "new_bonds_angstrom": {"Si6–Hf169": 3.15}, "largest_move_of_a_host_atom_angstrom": {"within 5 Å": 0.42, "beyond": 0.15}, "localised_orbitals": [{"eV": -0.51, "spin": "both", "filling": 1.0, "share_on_the_near_atoms": 0.55, "largest_shares": {"Si6": 0.22, "Si7": 0.06, "Si13": 0.05, "Si21": 0.04}}], "included_correction_for_periodic_images_eV": 0.03}], "passivated_in_HSE06": [{"charge": "0", "net_spin_moment_mu_B": 0, "atoms": [{"atom": "Sb238", "bonds_angstrom": {"Si13": 2.553, "Si14": 2.599, "Si7": 2.649, "Hf169": 3.344}, "bond_angles_degrees": [91.9, 95.7, 96.5, 99.7, 100.0, 161.3], "iao_charge": -0.06}], "new_bonds_angstrom": {"Si7–Sb238": 2.65, "Si13–Sb238": 2.55, "Si14–Sb238": 2.6, "Hf169–Sb238": 3.34}, "largest_move_of_a_host_atom_angstrom": {"within 5 Å": 0.16, "beyond": 0.05}, "included_correction_for_periodic_images_eV": 0.0, "near_atoms_angstrom": {"Sb238": [0.0, 0.0, 0.0], "Si13": [-1.03, -1.76, 1.53], "Si14": [1.8, 0.99, 1.59], "Si7": [-1.75, 1.96, 0.34], "O125": [-1.87, 2.44, -1.2], "Hf169": [-1.45, -1.34, -2.7], "Si21": [-2.32, -0.4, 2.93], "O137": [0.69, 1.82, -3.24], "Si24": [0.51, 2.4, 2.93], "O121": [2.65, 2.59, -1.07], "Si5": [-2.17, -3.25, 0.08], "O123": [-2.69, -2.55, -1.33], "Si3": [3.36, 2.13, 0.3], "Si10": [-3.55, 1.03, 1.57], "O158": [-2.38, 0.44, -3.21], "O225": [-0.01, -0.82, -3.97], "O152": [-0.18, -2.97, -2.82]}}], "charges_tried_and_not_held_with_the_passivant": {"r²SCAN": {"−1": "an electron lay in the stack's own empty states, wholly or in part", "−2": "an electron lay in the stack's own empty states, wholly or in part"}}, "run_times": ["r²SCAN relaxation in our DFT code, 16 runs (236 to 237 atoms): 109 to 560 s each on 16 vCPUs (AMD EPYC, Intel Xeon).", "search of the defect's forms with the learned potential PET-MAD, 2 runs (236 atoms): 208 to 213 s each on 16 vCPUs (AMD EPYC).", "r²SCAN single point with a search for lower states in our DFT code, 5 runs (236 to 237 atoms): 208 to 522 s each on 16 vCPUs (AMD EPYC).", "r²SCAN rough single points on the proposed forms in our DFT code, 3 runs (236 atoms): 82 to 171 s each on 16 vCPUs (AMD EPYC).", "HSE06 relaxation in our DFT code (237 atoms): 712 s on 16 vCPUs (AMD EPYC).", "HSE06 single point with a search for lower states in our DFT code, 4 runs (236 to 237 atoms): 941 to 1,194 s each on 32 vCPUs (AMD EPYC).", "HSE06 relaxation in our DFT code, 3 runs (236 atoms): 27 to 39 s each on one H200.", "HSE06 relaxation in our DFT code (236 atoms): 22 s on one H100.", "HISS single point with a search for lower states in our DFT code, 3 runs (236 atoms): 73 to 99 s each on one H200.", "HISS single point with a search for lower states in our DFT code (237 atoms): 1,365 s on 32 vCPUs (AMD EPYC).", "HISS single point with a search for lower states in our DFT code (236 atoms): 79 s on one H100.", "TASK single point with a search for lower states in our DFT code, 4 runs (236 to 237 atoms): 240 to 563 s each on 16 vCPUs (AMD EPYC).", "HSE06 single point with a search for lower states in our DFT code (236 atoms): 65 s on one H200."]}